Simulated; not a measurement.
{"subject": "A step of wet etching: the Si–Si bond of Si(OH)₃–Si(OH)₃, attacked in water by HF, with 3 further water molecules", "context": "The cluster is a free molecule that stands for one site of silicon, with no lattice to hold it. The etchant is met in dilute HF. Clusters and etchants are crossed systematically, so this needn't be a workable etch, and one step's rate isn't a film's etch rate.", "cluster_smiles": "O[Si:1](O)(O)[Si:2](O)(O)O", "etchant_smiles": "[FH:3]", "numbered_atoms": "1 is the centre, 2 leaves it, and 3 or an atom like it attacks. Protons on N, O, S and halogens are free to move, so the names are of the starting forms.", "total_charge": 0, "method": {"search": "A learned potential (OrbMol-v2), with a correction for the solvent that we fitted to DFT, searched at random for the complexes, intermediates and saddles, with protons passing directly or by way of the other molecules. It kept only paths on which the named etchant breaks the named bond, though a water may bind the centre too, and which leave the cluster's other bonds whole. So an attack by another of the molecules, on another bond or on a capping group may be faster. Most of that search ran on a quicker network that we taught to copy the potential, which then refined the lowest. All structures are closed shells, so no path by way of radicals, or of the solid's own electrons and holes, was searched.", "structures_and_vibrations": "B3LYP-D4 in PySCF, in a C-PCM continuum of water with SMD's radii (but at least 2 Å for metals), then converged the lowest candidates, followed each saddle downhill to both its ends by relaxations in short steps, and gave the vibrations, by differences of its forces. Its basis is def2-SVP on H to F, and def2-TZVP on heavier atoms without the main groups' f functions, with diffuse functions on N, chalcogens and halogens. Every structure, vibration and energy here is from DFT or beyond. ", "energies": "Final energies are single points by PySCF, in the def2-TZVPD basis with density fitting, in SMD's continuum of water at 25 °C, with SMD18's radii for Br and I and at least 2 Å for each metal. Elements past Kr have def2's scalar-relativistic core potentials, and there is no other relativity, no spin–orbit coupling and no counterpoise correction. The second continuum is C-PCM, with 1.2 times the van der Waals radii (1.32 Å for H, and at least 2.4 Å for metals) and no surface tensions. The values in a vacuum are on the same structures. There most ions with two or more negative charges don't bind their last electrons, which only the basis holds in. CCSD(T) is a composite estimate of its basis limit in a vacuum, with ωB97M-V's solvation energy added: Hartree–Fock in quadruple zeta, MP2's correlation extrapolated from triple and quadruple zeta (both by PySCF), and Psi4's DLPNO-CCSD(T) less its local MP2 in triple zeta, with its normal cut-offs, but for a tight one on pairs and looser ones on triples. The bases are jun-cc-pV(n+d)Z for H, B to F and Al to Cl, cc-pwCVnZ for the d block, and aug-cc-pwCVnZ less its highest diffuse shell for the heavier p block, with core potentials from Cu on. The d block's outer cores and the heavier p block's d shells are correlated, and other cores are frozen. On 14 small reactions of ours, the local approximation was 0.014 eV (0.6% of their mean size) from canonical CCSD(T) on average, and at most 0.04 eV (3%), and bound every complex a little too weakly.", "charges_and_bond_orders": "Charges, Wiberg's bond orders (both in intrinsic atomic orbitals) and frontier levels are ωB97M-V's in SMD. Atoms are numbered by their lines in that point's own structure, and angles are in degrees.", "free_energies": "A free energy adds to each method's energy the zero-point and thermal terms of a rigid rotor and harmonic oscillator, with Grimme's free-rotor entropy for soft modes, at 1 mol/L. Each state is the lowest arrangement that was found for it, with no symmetry number or entropy of conformers, so values are for one bond. Changes of conformer and of hydrogen bonds, the moves of protons away from an intermediate's centre or within the reactants' and products' complexes, and a metal's uptake of water are all taken to be fast.", "barriers_and_rates": "The barrier is the largest rise in free energy along the path, from the separate reactants, their complex, or any intermediate that is reached before that rise's top. B3LYP-D4, with estimated thermal terms, judges which minima off the path are so reached. But where such a minimum seemed deep enough to raise the barrier, and its way in lay within about 30 kJ/mol of that top, ωB97M-V at 25 °C settles it for all methods. Every method's barrier is along the path that is lowest by ωB97M-V, which needn't be its own lowest. Rates are Eyring's, with no tunnelling or recrossing. The continuum is that of pure water at 25 °C at every temperature, which is a rough stand-in for a hot or concentrated bath, and its own entropy is counted in the energy. Bringing molecules together costs a gas's entropy here, so a barrier from the separate reactants probably grows too fast with temperature, by roughly 15 kJ/mol in 100 K, and these rates give no reliable activation energy."}, "known_errors": "These calculations missed their check against measurements, in every method. On 31 measured rates of molecules in water, ωB97M-V's barriers are 13 kJ/mol (17%) off on average, which is over a hundredfold in rate. It orders 49 of 53 clearly different pairs of molecules' rates rightly, but its differences are about as far off as the measured ones are large. Against 19 etch rates of Si, Ge and their compounds, each taken as one site's barrier, it's 27 kJ/mol (30%) off, and orders only 16 of 21 clear pairs rightly, so it doesn't predict selectivities. Its 22 activation energies are 30 kJ/mol (51%) too low on average. No molecule tested an oxidation, fluoride's attack on Si, or any bond of Si or Ge but Si–O, and nothing tested HfO₂, ZrO₂, a low-k film or any III–V compound but AlN. For Si–Si and Si–H bonds, ωB97M-V's barriers are 4 kJ/mol (5%) off on average against five etch rates of silicon, in baths with no oxidant. In our own tests, three new searches in place of the one, with an earlier and less thorough way of following them up, moved 102 barriers by 4 kJ/mol (6%) on average, 13 of them by over 10, and by at most 26. Converging and vibrating the structures again in a triple-zeta basis on every atom moved 21 smaller cases' barriers by 1.2 kJ/mol (1.4%) on average, and by at most 4. The forces leave out the grid's response. Adding it, on a finer grid, moved 34 structures' free energies by 0.3 kJ/mol on average (0.4% of a typical barrier), and by at most 3.", "separate_reactants": {"about": "The zero of every level is the cluster alone at 1 mol/L, and the etchant together with its waters at 1 mol/L, each in the continuum.", "cluster": {"centre": "Si2", "centre's_charge": 1.48, "centre's_neighbours": [{"atoms": "Si2–Si5", "group": "Si(O)(O)(O), which leaves", "length_ang": 2.336, "bond_order": 0.81, "charge": 1.48}, {"atoms": "Si2–O1", "group": "OH", "length_ang": 1.647, "bond_order": 0.73, "charge": -0.92, "hydrogen_bonds_accepted": 0, "angle_from_the_leaving_atom": 113}, {"atoms": "Si2–O3", "group": "OH", "length_ang": 1.648, "bond_order": 0.73, "charge": -0.92, "hydrogen_bonds_accepted": 0, "angle_from_the_leaving_atom": 114}, {"atoms": "Si2–O4", "group": "OH", "length_ang": 1.647, "bond_order": 0.76, "charge": -0.91, "hydrogen_bonds_accepted": 0, "angle_from_the_leaving_atom": 105}], "highest_filled_eV": -10.017, "lowest_empty_eV": 0.655, "imaginary_modes_counted_as_real_per_cm": ["21i"]}, "etchant_with_its_waters": {"molecules": "HF + 3 H₂O", "highest_filled_eV": -11.694}}, "mechanism": "associative: the centre takes a new group, and the bond breaks afterwards", "lowest_path_found": [{"point": "the reactants' complex", "molecules": "Si₂H₆O₆ + F⁻ + H₃O⁺ + 2 H₂O", "free_energy_at_25_C_kJ_per_mol": {"ωB97M-V": 23.4, "PBE0-D3(BJ)": 13.6, "r²SCAN-D4": 10.3, "LC-ωPBE-D3(BJ)": 21.7}, "energy_without_thermal_terms_by_ωB97M-V_kJ_per_mol": -44.9, "centre": "Si2", "centre's_charge": 1.47, "centre's_neighbours": [{"atoms": "Si2–Si5", "group": "Si(O)(O)(O), which leaves", "length_ang": 2.348, "bond_order": 0.81, "charge": 1.47}, {"atoms": "Si2–O1", "group": "OH", "length_ang": 1.631, "bond_order": 0.78, "charge": -0.94, "hydrogen_bonds_accepted": 0, "angle_from_the_leaving_atom": 114}, {"atoms": "Si2–O3", "group": "OH", "length_ang": 1.647, "bond_order": 0.74, "charge": -0.91, "hydrogen_bonds_accepted": 0, "angle_from_the_leaving_atom": 114}, {"atoms": "Si2–O4", "group": "OH", "length_ang": 1.669, "bond_order": 0.7, "charge": -0.87, "hydrogen_bonds_accepted": 1, "angle_from_the_leaving_atom": 105}]}, {"point": "saddle 1", "what": "Between the two ends of its descents, Si2–F9 forms.", "unstable_mode_per_cm": "122i", "that_mode_mostly_changes": ["Si2–F9"], "free_energy_at_25_C_kJ_per_mol": {"ωB97M-V": 51.3, "PBE0-D3(BJ)": 51.6, "r²SCAN-D4": 44.2, "LC-ωPBE-D3(BJ)": 54.8, "ωB97M-V in C-PCM": 60.9}, "energy_without_thermal_terms_by_ωB97M-V_kJ_per_mol": -25.1, "centre": "Si2", "centre's_charge": 1.47, "centre's_neighbours": [{"atoms": "Si2–Si5", "group": "Si(O)(O)(O), which leaves", "length_ang": 2.335, "bond_order": 0.81, "charge": 1.45}, {"atoms": "Si2–O1", "group": "OH", "length_ang": 1.679, "bond_order": 0.68, "charge": -0.88, "hydrogen_bonds_accepted": 1, "angle_from_the_leaving_atom": 124}, {"atoms": "Si2–O3", "group": "OH", "length_ang": 1.666, "bond_order": 0.71, "charge": -0.92, "hydrogen_bonds_accepted": 0, "angle_from_the_leaving_atom": 116}, {"atoms": "Si2–O4", "group": "OH", "length_ang": 1.689, "bond_order": 0.67, "charge": -0.94, "hydrogen_bonds_accepted": 0, "angle_from_the_leaving_atom": 97}, {"atoms": "Si2–F9", "group": "F", "length_ang": 2.129, "bond_order": 0.23, "charge": -0.68, "hydrogen_bonds_accepted": 2, "angle_from_the_leaving_atom": 79}]}, {"point": "intermediate 1", "what": "an adduct", "molecules": "Si₂H₆O₆F⁻ + H₃O⁺ + 2 H₂O", "free_energy_at_25_C_kJ_per_mol": {"ωB97M-V": 39.1, "PBE0-D3(BJ)": 38.2, "r²SCAN-D4": 32.0, "LC-ωPBE-D3(BJ)": 41.8, "ωB97M-V in C-PCM": 48.7}, "energy_without_thermal_terms_by_ωB97M-V_kJ_per_mol": -37.2, "centre": "Si2", "centre's_charge": 1.5, "centre's_neighbours": [{"atoms": "Si2–Si5", "group": "Si(O)(O)(O), which leaves", "length_ang": 2.344, "bond_order": 0.79, "charge": 1.41}, {"atoms": "Si2–O1", "group": "OH", "length_ang": 1.752, "bond_order": 0.56, "charge": -0.9, "hydrogen_bonds_accepted": 1, "angle_from_the_leaving_atom": 93}, {"atoms": "Si2–O3", "group": "OH", "length_ang": 1.683, "bond_order": 0.7, "charge": -0.92, "hydrogen_bonds_accepted": 0, "angle_from_the_leaving_atom": 121}, {"atoms": "Si2–O4", "group": "OH", "length_ang": 1.7, "bond_order": 0.65, "charge": -0.88, "hydrogen_bonds_accepted": 1, "angle_from_the_leaving_atom": 122}, {"atoms": "Si2–F9", "group": "F", "length_ang": 1.801, "bond_order": 0.41, "charge": -0.67, "hydrogen_bonds_accepted": 0, "angle_from_the_leaving_atom": 84}], "imaginary_modes_counted_as_real_per_cm": ["46i"]}, {"point": "saddle 2", "what": "Between the two ends of its descents, Si2–Si5 breaks.", "unstable_mode_per_cm": "102i", "that_mode_mostly_changes": ["Si2–Si5"], "free_energy_at_25_C_kJ_per_mol": {"ωB97M-V": 79.5, "PBE0-D3(BJ)": 83.3, "r²SCAN-D4": 79.8, "LC-ωPBE-D3(BJ)": 101.2, "ωB97M-V in C-PCM": 83.9}, "energy_without_thermal_terms_by_ωB97M-V_kJ_per_mol": 6.3, "centre": "Si2", "centre's_charge": 1.85, "centre's_neighbours": [{"atoms": "Si2–Si5", "group": "Si(O)(O)(O), which leaves", "length_ang": 3.038, "bond_order": 0.3, "charge": 1.0}, {"atoms": "Si2–O1", "group": "OH", "length_ang": 1.643, "bond_order": 0.75, "charge": -0.92, "hydrogen_bonds_accepted": 0, "angle_from_the_leaving_atom": 79}, {"atoms": "Si2–O3", "group": "OH", "length_ang": 1.662, "bond_order": 0.69, "charge": -0.88, "hydrogen_bonds_accepted": 1, "angle_from_the_leaving_atom": 85}, {"atoms": "Si2–O4", "group": "OH", "length_ang": 1.647, "bond_order": 0.74, "charge": -0.91, "hydrogen_bonds_accepted": 0, "angle_from_the_leaving_atom": 87}, {"atoms": "Si2–F9", "group": "F", "length_ang": 1.638, "bond_order": 0.56, "charge": -0.62, "hydrogen_bonds_accepted": 0, "angle_from_the_leaving_atom": 175}]}, {"point": "intermediate 2", "what": "an intermediate with the bond broken and a new group on the centre", "molecules": "SiH₃O₃F + SiH₄O₃ + 3 H₂O", "free_energy_at_25_C_kJ_per_mol": {"ωB97M-V": 46.0, "PBE0-D3(BJ)": 56.9, "r²SCAN-D4": 55.1, "LC-ωPBE-D3(BJ)": 75.2, "ωB97M-V in C-PCM": 43.4}, "energy_without_thermal_terms_by_ωB97M-V_kJ_per_mol": -21.3, "centre": "Si2", "centre's_charge": 1.99, "centre's_neighbours": [{"atoms": "Si2–Si5", "group": "Si(O)(O)(O), which leaves", "length_ang": 4.221, "bond_order": 0, "charge": 0.94}, {"atoms": "Si2–O1", "group": "OH", "length_ang": 1.629, "bond_order": 0.75, "charge": -0.91, "hydrogen_bonds_accepted": 1, "angle_from_the_leaving_atom": 77}, {"atoms": "Si2–O3", "group": "OH", "length_ang": 1.622, "bond_order": 0.78, "charge": -0.94, "hydrogen_bonds_accepted": 0, "angle_from_the_leaving_atom": 81}, {"atoms": "Si2–O4", "group": "OH", "length_ang": 1.618, "bond_order": 0.79, "charge": -0.94, "hydrogen_bonds_accepted": 0, "angle_from_the_leaving_atom": 65}, {"atoms": "Si2–F9", "group": "F", "length_ang": 1.611, "bond_order": 0.61, "charge": -0.59, "hydrogen_bonds_accepted": 0, "angle_from_the_leaving_atom": 168}]}, {"point": "saddle 3", "what": "Between the two ends of its descents, H22 moves from O10 to O11 and H23 moves from O11 to Si5.", "unstable_mode_per_cm": "943i", "that_mode_mostly_changes": ["O11–H23", "Si5–H23"], "free_energy_at_25_C_kJ_per_mol": {"ωB97M-V": 58.5, "PBE0-D3(BJ)": 55.8, "r²SCAN-D4": 45.8, "LC-ωPBE-D3(BJ)": 77.2, "ωB97M-V in C-PCM": 57.4}, "energy_without_thermal_terms_by_ωB97M-V_kJ_per_mol": 3.1, "centre": "Si2", "centre's_charge": 2.0, "centre's_neighbours": [{"atoms": "Si2–Si5", "group": "Si(O)(O)(O), which leaves", "length_ang": 4.355, "bond_order": 0, "charge": 1.13}, {"atoms": "Si2–O1", "group": "OH", "length_ang": 1.648, "bond_order": 0.7, "charge": -0.88, "hydrogen_bonds_accepted": 1, "angle_from_the_leaving_atom": 84}, {"atoms": "Si2–O3", "group": "OH", "length_ang": 1.612, "bond_order": 0.8, "charge": -0.94, "hydrogen_bonds_accepted": 0, "angle_from_the_leaving_atom": 78}, {"atoms": "Si2–O4", "group": "OH", "length_ang": 1.612, "bond_order": 0.81, "charge": -0.94, "hydrogen_bonds_accepted": 0, "angle_from_the_leaving_atom": 62}, {"atoms": "Si2–F9", "group": "F", "length_ang": 1.607, "bond_order": 0.62, "charge": -0.59, "hydrogen_bonds_accepted": 0, "angle_from_the_leaving_atom": 165}], "other_changing_bonds": [{"atoms": "Si5–H23", "length_ang": 1.906, "bond_order": 0.46}, {"atoms": "O10–H22", "length_ang": 1.07, "bond_order": 0.57}, {"atoms": "O11–H22", "length_ang": 1.422, "bond_order": 0.26}, {"atoms": "O11–H23", "length_ang": 1.166, "bond_order": 0.43}]}, {"point": "the products' complex", "molecules": "SiH₃O₃F + SiH₄O₃ + 3 H₂O", "free_energy_at_25_C_kJ_per_mol": {"ωB97M-V": -136.9, "PBE0-D3(BJ)": -120.4, "r²SCAN-D4": -137.3, "LC-ωPBE-D3(BJ)": -117.7, "ωB97M-V in C-PCM": -138.4}, "energy_without_thermal_terms_by_ωB97M-V_kJ_per_mol": -210.9, "centre": "Si2", "centre's_charge": 1.99, "centre's_neighbours": [{"atoms": "Si2–Si5", "group": "SiH(O)(O)(O), which leaves", "length_ang": 4.404, "bond_order": 0, "charge": 1.69}, {"atoms": "Si2–O1", "group": "OH", "length_ang": 1.633, "bond_order": 0.74, "charge": -0.91, "hydrogen_bonds_accepted": 1}, {"atoms": "Si2–O3", "group": "OH", "length_ang": 1.619, "bond_order": 0.79, "charge": -0.93, "hydrogen_bonds_accepted": 0}, {"atoms": "Si2–O4", "group": "OH", "length_ang": 1.616, "bond_order": 0.8, "charge": -0.94, "hydrogen_bonds_accepted": 0}, {"atoms": "Si2–F9", "group": "F", "length_ang": 1.612, "bond_order": 0.61, "charge": -0.59, "hydrogen_bonds_accepted": 0}]}], "barrier": {"at_25_C_kJ_per_mol": {"ωB97M-V": 79.5, "PBE0-D3(BJ)": 83.3, "r²SCAN-D4": 79.8, "LC-ωPBE-D3(BJ)": 101.2, "ωB97M-V in C-PCM": 83.9}, "range_over_the_methods_kJ_per_mol": 21.7, "that_range_as_percent_of_ωB97M-V's_barrier": 27, "by_ωB97M-V_it_runs": "from the separate reactants to saddle 2", "its_parts_by_ωB97M-V_kJ_per_mol": {"energy_in_a_vacuum": 2.8, "the_continuum": 3.6, "zero_point_energy": 16.0, "thermal_enthalpy": -5.0, "minus_T_times_entropy": 62.1}, "the_same_rise_by_the_structures'_B3LYP-D4_kJ_per_mol": 91.4}, "rates": [{"celsius": 25, "barrier_by_ωB97M-V_kJ_per_mol": 79.5, "log10_of_the_rate_per_second_with_1_mol_per_L_of_etchant": {"ωB97M-V": -1.1, "PBE0-D3(BJ)": -1.8, "r²SCAN-D4": -1.2, "LC-ωPBE-D3(BJ)": -4.9, "ωB97M-V in C-PCM": -1.9}, "log10_of_the_dilute_rate_constant_from_the_separate_reactants_by_ωB97M-V_L_per_mol_s": -1.1}, {"celsius": 80, "barrier_by_ωB97M-V_kJ_per_mol": 91.3, "log10_of_the_rate_per_second_with_1_mol_per_L_of_etchant": {"ωB97M-V": -0.6, "PBE0-D3(BJ)": -1.2, "r²SCAN-D4": -0.7, "LC-ωPBE-D3(BJ)": -3.8, "ωB97M-V in C-PCM": -1.3}}], "net_reaction": {"about": "That bond's reaction with the neutral reagent, between separate molecules in the continuum with no explicit water, each at 1 mol/L but for water, which is pure. Against eight measured equilibria, ωB97M-V's net reactions are 28 kJ/mol (109%) too favourable for the four in which HF replaces a borate's OH, and 6 (47%) off on average for the rest. Against the NBS tables (Wagman et al., J. Phys. Chem. Ref. Data 11, Suppl. 2, 1982), ωB97M-V in SMD hydrates a lone HF 14 kJ/mol (43%) too weakly, and a water 4 kJ/mol (16%) too strongly, which by itself makes the side with HF too high.", "smiles": "F + O[Si](O)(O)[Si](O)(O)O >> O[SiH](O)O + O[Si](O)(O)F", "free_energy_at_25_C_kJ_per_mol": {"ωB97M-V": -177.5, "PBE0-D3(BJ)": -157.0, "r²SCAN-D4": -174.2, "LC-ωPBE-D3(BJ)": -162.0, "CCSD(T)": -176.5, "ωB97M-V in C-PCM": -179.1}, "energy_without_thermal_terms_by_ωB97M-V_kJ_per_mol": -167.4}, "starts_in_the_search": 7946, "series": ["Si(OH)₃ bound to a substituted Si, in which what changes is the group that leaves", "Si(OH)₃–Si(OH)₃ with each etchant"], "structures_ang": {"the separate cluster": ["O 2.324 0.588 -0.226", "Si 0.877 0.021 -0.774", "O 1.326 -1.467 -1.319", "O 0.245 0.962 -1.968", "Si -0.762 -0.039 0.889", "O -2.054 -0.800 0.209", "O -1.147 1.452 1.476", "O -0.252 -0.780 2.270", "H 2.359 1.477 0.156", "H 0.657 -2.022 -1.749", "H 0.760 1.139 -2.772", "H -2.864 -0.937 0.726", "H -1.498 2.112 0.859", "H 0.029 -1.706 2.223"], "the reactants' complex": ["O 0.292 -2.264 -1.563", "Si 0.397 -0.639 -1.667", "O 0.562 -0.391 -3.287", "O 1.731 -0.061 -0.848", "Si -1.439 0.482 -0.725", "O -1.904 -0.108 0.720", "O -2.660 0.315 -1.813", "O -1.124 2.097 -0.465", "F -0.132 -1.060 2.352", "O 0.247 -3.252 0.915", "O 0.408 2.751 1.741", "O 1.613 0.476 1.765", "H 0.255 -2.670 -0.650", "H 0.629 0.518 -3.615", "H 2.612 -0.379 -1.109", "H -1.242 -0.466 1.376", "H -3.535 0.692 -1.625", "H -0.929 2.657 -1.233", "H 0.852 -0.222 2.075", "H -0.506 -3.841 1.074", "H 0.095 -2.471 1.505", "H 0.987 3.505 1.548", "H -0.157 2.638 0.940", "H 1.188 1.408 1.796", "H 1.760 0.285 0.794"], "saddle 1": ["O -1.808 0.417 0.300", "Si -1.127 -1.118 0.336", "O -1.749 -2.112 1.520", "O -1.923 -1.748 -1.014", "Si 1.052 -1.583 -0.360", "O 2.020 -1.797 0.966", "O 1.618 -0.337 -1.320", "O 1.277 -2.905 -1.325", "F -0.010 -0.291 1.948", "O 1.035 2.065 1.678", "O -1.345 2.285 -1.603", "O 1.097 2.180 -0.850", "H -1.552 0.963 1.059", "H -1.409 -1.900 2.402", "H -2.889 -1.673 -1.026", "H 1.651 -1.305 1.725", "H 2.434 -0.474 -1.829", "H 1.133 -3.783 -0.941", "H 0.623 1.170 1.848", "H 0.443 2.712 2.093", "H 1.057 2.202 0.192", "H -1.649 1.549 -1.014", "H -1.467 1.965 -2.511", "H 0.132 2.287 -1.197", "H 1.355 1.231 -1.078"], "intermediate 1": ["O 0.150 -0.020 -1.741", "Si 0.471 1.396 -0.761", "O 1.255 2.186 -2.023", "O -1.185 1.736 -0.581", "Si 1.684 0.168 0.825", "O 2.861 1.062 1.572", "O 0.598 -0.375 1.992", "O 2.579 -1.129 0.310", "F 0.821 2.792 0.323", "O -0.509 -2.494 -1.069", "O -1.471 -1.776 1.160", "O -3.037 0.023 0.307", "H -0.307 0.159 -2.577", "H 1.566 3.071 -1.783", "H -1.342 2.548 -0.076", "H 2.645 2.003 1.673", "H 0.960 -0.740 2.818", "H 2.105 -1.850 -0.131", "H 0.282 -3.053 -1.040", "H -0.203 -1.585 -1.363", "H -1.078 -2.172 0.283", "H -2.164 -1.066 0.840", "H -0.710 -1.252 1.564", "H -3.585 -0.294 -0.427", "H -2.385 0.663 -0.094"], "saddle 2": ["O 1.610 1.115 1.511", "Si 2.184 -0.373 1.116", "O 2.073 -0.819 -0.481", "O 2.316 -1.554 2.257", "Si -0.808 -0.895 1.180", "O -1.119 0.810 0.959", "O -1.784 -1.250 2.528", "O -1.839 -1.485 -0.061", "F 3.771 0.036 1.086", "O -2.181 -0.181 -2.403", "O -0.828 1.751 -1.436", "O 1.591 1.345 -2.168", "H 0.643 1.252 1.448", "H 1.277 -1.328 -0.701", "H 1.474 -1.998 2.444", "H -0.902 1.459 -0.461", "H -1.324 -1.234 3.381", "H -1.789 -2.443 -0.211", "H 0.153 1.625 -1.725", "H -3.121 0.017 -2.536", "H 1.885 0.587 -1.611", "H -2.134 -0.718 -1.567", "H -1.390 1.043 -1.935", "H -1.946 1.164 1.330", "H 2.189 2.076 -1.947"], "intermediate 2": ["O 1.070 1.308 1.147", "Si 2.238 0.242 0.759", "O 2.008 -1.196 1.472", "O 2.463 0.201 -0.843", "Si -1.081 -1.070 -1.495", "O -1.802 0.678 -1.733", "O -1.924 -1.702 -2.822", "O 0.417 -0.775 -2.255", "F 3.647 0.778 1.324", "O -0.693 0.613 2.979", "O -0.604 -1.843 1.725", "O -0.525 2.589 -0.634", "H 0.024 3.059 -1.281", "H 1.080 -1.526 1.603", "H 1.724 -0.151 -1.412", "H -1.289 1.471 -1.305", "H -2.754 -2.159 -2.617", "H 0.430 -0.529 -3.197", "H -0.911 -2.729 1.974", "H 0.441 1.099 1.904", "H -0.786 -0.323 2.687", "H -0.352 0.567 3.886", "H -0.893 -1.705 0.779", "H -2.040 0.931 -2.645", "H 0.111 2.170 -0.001"], "saddle 3": ["O 1.841 1.498 1.017", "Si 2.737 0.186 0.577", "O 2.264 -1.054 1.493", "O 2.759 -0.041 -1.019", "Si -0.948 -1.066 -1.378", "O 0.520 -0.730 -2.206", "O -1.904 0.326 -1.621", "O -1.754 -2.109 -2.455", "F 4.271 0.463 0.968", "O -0.598 1.100 2.111", "O -0.375 -1.319 1.617", "O -2.264 2.032 0.415", "H 1.868 2.294 0.463", "H 1.289 -1.253 1.598", "H 1.913 -0.295 -1.495", "H 0.483 -0.531 -3.158", "H -2.193 0.549 -2.522", "H -1.398 -3.008 -2.508", "H -0.896 -1.998 2.075", "H 0.296 1.376 1.771", "H -1.295 1.487 1.452", "H -0.595 0.038 1.980", "H -0.643 -1.342 0.483", "H -2.196 1.429 -0.374", "H -3.184 1.971 0.716"], "the products' complex": ["O 0.993 1.158 0.787", "Si 2.117 0.581 -0.247", "O 2.160 -1.037 -0.276", "O 1.975 1.190 -1.737", "Si -1.984 -0.889 0.396", "O -0.802 -0.736 1.534", "O -2.792 0.515 0.292", "O -1.308 -1.190 -1.085", "F 3.539 1.139 0.270", "O 1.204 -2.513 1.809", "O -0.552 1.097 -2.596", "O -1.168 2.602 -0.298", "H 0.352 0.510 1.177", "H -2.281 1.343 0.091", "H 1.063 1.153 -2.149", "H 1.891 -1.579 0.505", "H 1.678 -2.489 2.656", "H -0.609 -1.858 -1.167", "H -2.939 -1.947 0.759", "H -0.162 -1.476 1.700", "H 1.059 -3.454 1.618", "H -0.862 0.255 -2.198", "H -0.885 1.777 -1.973", "H -0.338 2.332 0.151", "H -1.347 3.514 -0.020"]}, "run_times": ["search by a learned potential (OrbMol-v2) plus a model of solvation (25 atoms): 782 s on 32 vCPUs (AMD EPYC).", "convergence of saddles, with the descents to their ends, by B3LYP-D4 in C-PCM water, in PySCF, 3 runs (25 atoms): 657 to 707 s each on 8 vCPUs (AMD EPYC, Intel Xeon).", "relaxation of the lowest candidates by B3LYP-D4 in C-PCM water, in PySCF, 4 runs (25 atoms): 266 to 457 s each on 8 vCPUs (AMD EPYC, Intel Xeon).", "vibrations by B3LYP-D4 in C-PCM water, in PySCF, 8 runs (14 to 25 atoms): 167 to 1,530 s each on 16 vCPUs (AMD EPYC).", "search by a learned potential (OrbMol-v2) plus a model of solvation, 2 runs (11 to 14 atoms): 84 to 238 s each on 16 vCPUs (AMD EPYC).", "relaxation of the lowest candidates by B3LYP-D4 in C-PCM water, in PySCF, 5 runs (2 to 14 atoms): 12 to 353 s each on 4 vCPUs (AMD EPYC).", "vibrations by B3LYP-D4 in C-PCM water, in PySCF, 4 runs (2 to 11 atoms): 7 to 113 s each on 4 vCPUs (AMD EPYC).", "search by a learned potential (OrbMol-v2) plus a model of solvation, 3 runs (2 to 8 atoms): 11 to 155 s each on 4 vCPUs (AMD EPYC).", "def2-TZVPD single points in PySCF, in four functionals in SMD water, and in ωB97M-V also in C-PCM and a vacuum, 12 runs (2 to 25 atoms): 11 to 981 s each on 4 vCPUs (AMD EPYC, Intel Xeon)."]}